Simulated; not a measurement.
{"material": "amorphous B₁O₁.₀₉N₀.₂₇ on GaN", "family": "amorphous insulators on GaN and silicon carbide", "design": {"channel": "GaN", "host": "B", "guest": null, "share": 0.2, "nitrogen": 0.2}, "what": "one periodic stack of amorphous B₁O₁.₀₉N₀.₂₇ and GaN(0001), with two interfaces", "formula": "Ga120B60H18N138O72", "method": "Quenched from the melt with the learned potential PET-MAD, and partly relaxed in r²SCAN with the channel's inner planes held. The barriers use this stack's line-up, HSE06 edges for the channel, and dielectric-dependent PBE0 edges for the vibrating glass. The channel is two mirrored halves, whose backs are capped with hydrogen and face each other across a gap.", "check_against_measurements": {"summary": "Barriers for holes were compared with 18 photoemission values from three groups, mostly of simple oxides on GaN. A change of insulator within one group's values was 0.63 eV off, against 1.03 eV for predicting no change, but among the metal oxides alone it was hardly better than predicting no change. Barriers for electrons failed the same check (1.6 eV off, no better than no change), and oxynitrides, the interface's own dipole and the other properties are unchecked.", "properties": {"barrier for holes": {"bar": "missed, with an error in a change of 0.63 eV, where 0.5 was allowed and predicting no change gives 1.03", "least_change_taken_as_resolved": "0.65 eV"}}, "failed": {"barrier for electrons": "an error in a change of 1.63 eV, against a bar of 0.50 and 1.60 for predicting no change"}}, "known_limit": "Against 12 measured cases on GaN and SiC, ten of this method's conduction edges were within about 0.8 eV, as often high as low. MgO's was about 3 eV too low, and that of an oxide of Al and Ti 1.5 eV too high. So a change in the barrier for electrons between insulators was no better than predicting none.", "caveats": ["By our own rule, a cell is partly crystallised if its cations' strongest Bragg peak is over half a perfect crystal's. Glassy ones have 0.15 to 0.4 of it, and some lie between.", "The hybrid's gaps of these glasses can miss those of real films by about 2 eV either way. Silica's is 9.9 eV against a measured 8.9 (Afanas'ev and Stesmans, 2000), and MgO's barriers on GaN are 2.3 eV for holes and 0.1 for electrons, against a measured 1.2 and 2.8 (Supardan and colleagues, 2019)."], "quench_ps": 13.8, "partly_crystallised": false, "strongest_bragg_peak_of_the_cations": 0.179, "barriers_ev": {"electrons": 4.481, "holes": 0.733}, "r2scan_gap_at_one_k_point_ev": 0.068, "largest_force_left_ev_angstrom": 0.947, "structure_from_learned_potential": {"lattice_angstrom": [[9.567, 5.524, 0.0], [-9.567, 5.524, 0.0], [0.0, 0.0, 48.191]], "sites_fractional": [["Ga", 0.9953, 0.4967, 0.5827], ["Ga", 0.1641, 0.8306, 0.5824], ["Ga", 0.9984, 0.9988, 0.5823], ["Ga", 0.1633, 0.3364, 0.5839], ["Ga", 0.3344, 0.6649, 0.5807], ["Ga", 0.3278, 0.1657, 0.5847], ["Ga", 0.5038, 0.5028, 0.5826], ["Ga", 0.6662, 0.8355, 0.5782], ["Ga", 0.4918, 0.9934, 0.5828], ["Ga", 0.6623, 0.3317, 0.5756], ["Ga", 0.8321, 0.6693, 0.5818], ["Ga", 0.8321, 0.1655, 0.5811], ["N", 0.1648, 0.6639, 0.5691], ["N", 0.3296, 0.0009, 0.5699], ["N", 0.1634, 0.1688, 0.5705], ["N", 0.3349, 0.4978, 0.5696], ["N", 0.4996, 0.8344, 0.5677], ["N", 0.4943, 0.3299, 0.5691], ["N", 0.6651, 0.6677, 0.5673], ["N", 0.8341, 0.0015, 0.5676], ["N", 0.6598, 0.1622, 0.5695], ["N", 0.83, 0.5001, 0.5692], ["N", 0.0006, 0.8322, 0.5685], ["N", 0.997, 0.3322, 0.5684], ["Ga", 0.1664, 0.6667, 0.5285], ["Ga", 0.3325, 0.0004, 0.529], ["Ga", 0.166, 0.1672, 0.5293], ["Ga", 0.3334, 0.4993, 0.5287], ["Ga", 0.4998, 0.8335, 0.5275], ["Ga", 0.497, 0.3325, 0.5279], ["Ga", 0.6663, 0.6663, 0.5276], ["Ga", 0.8344, 0.0005, 0.5276], ["Ga", 0.6657, 0.1642, 0.5278], ["Ga", 0.835, 0.5019, 0.5277], ["Ga", 0.0005, 0.8335, 0.5283], ["Ga", 0.0005, 0.3334, 0.5284], ["N", 0.0, 0.5, 0.515], ["N", 0.1667, 0.8333, 0.515], ["N", 0.0, 0.0, 0.515], ["N", 0.1667, 0.3333, 0.515], ["N", 0.3333, 0.6667, 0.515], ["N", 0.3333, 0.1667, 0.515], ["N", 0.5, 0.5, 0.515], ["N", 0.6667, 0.8333, 0.515], ["N", 0.5, 0.0, 0.515], ["N", 0.6667, 0.3333, 0.515], ["N", 0.8333, 0.6667, 0.515], ["N", 0.8333, 0.1667, 0.515], ["Ga", 0.0, 0.5, 0.4744], ["Ga", 0.1667, 0.8333, 0.4744], ["Ga", 0.0, 0.0, 0.4744], ["Ga", 0.1667, 0.3333, 0.4744], ["Ga", 0.3333, 0.6667, 0.4744], ["Ga", 0.3333, 0.1667, 0.4744], ["Ga", 0.5, 0.5, 0.4744], ["Ga", 0.6667, 0.8333, 0.4744], ["Ga", 0.5, 0.0, 0.4744], ["Ga", 0.6667, 0.3333, 0.4744], ["Ga", 0.8333, 0.6667, 0.4744], ["Ga", 0.8333, 0.1667, 0.4744], ["N", 0.1667, 0.6667, 0.4612], ["N", 0.3333, 1.0, 0.4612], ["N", 0.1667, 0.1667, 0.4612], ["N", 0.3333, 0.5, 0.4612], ["N", 0.5, 0.8333, 0.4612], ["N", 0.5, 0.3333, 0.4612], ["N", 0.6667, 0.6667, 0.4612], ["N", 0.8333, 1.0, 0.4612], ["N", 0.6667, 0.1667, 0.4612], ["N", 0.8333, 0.5, 0.4612], ["N", 0.0, 0.8333, 0.4612], ["N", 1.0, 0.3333, 0.4612], ["Ga", 0.1667, 0.6667, 0.4205], ["Ga", 0.3333, 1.0, 0.4205], ["Ga", 0.1667, 0.1667, 0.4205], ["Ga", 0.3333, 0.5, 0.4205], ["Ga", 0.5, 0.8333, 0.4205], ["Ga", 0.5, 0.3333, 0.4205], ["Ga", 0.6667, 0.6667, 0.4205], ["Ga", 0.8333, 1.0, 0.4205], ["Ga", 0.6667, 0.1667, 0.4205], ["Ga", 0.8333, 0.5, 0.4205], ["Ga", 0.0, 0.8333, 0.4205], ["Ga", 1.0, 0.3333, 0.4205], ["N", 0.0, 0.5, 0.4073], ["N", 0.1667, 0.8333, 0.4073], ["N", 0.0, 0.0, 0.4073], ["N", 0.1667, 0.3333, 0.4073], ["N", 0.3333, 0.6667, 0.4073], ["N", 0.3333, 0.1667, 0.4073], ["N", 0.5, 0.5, 0.4073], ["N", 0.6667, 0.8333, 0.4073], ["N", 0.5, 0.0, 0.4073], ["N", 0.6667, 0.3333, 0.4073], ["N", 0.8333, 0.6667, 0.4073], ["N", 0.8333, 0.1667, 0.4073], ["Ga", 0.0, 0.5, 0.3666], ["Ga", 0.1667, 0.8333, 0.3666], ["Ga", 0.0, 0.0, 0.3666], ["Ga", 0.1667, 0.3333, 0.3666], ["Ga", 0.3333, 0.6667, 0.3666], ["Ga", 0.3333, 0.1667, 0.3666], ["Ga", 0.5, 0.5, 0.3666], ["Ga", 0.6667, 0.8333, 0.3666], ["Ga", 0.5, 0.0, 0.3666], ["Ga", 0.6667, 0.3333, 0.3666], ["Ga", 0.8333, 0.6667, 0.3666], ["Ga", 0.8333, 0.1667, 0.3666], ["N", 0.1667, 0.6667, 0.3534], ["N", 0.3333, 1.0, 0.3534], ["N", 0.1667, 0.1667, 0.3534], ["N", 0.3333, 0.5, 0.3534], ["N", 0.5, 0.8333, 0.3534], ["N", 0.5, 0.3333, 0.3534], ["N", 0.6667, 0.6667, 0.3534], ["N", 0.8333, 1.0, 0.3534], ["N", 0.6667, 0.1667, 0.3534], ["N", 0.8333, 0.5, 0.3534], ["N", 0.0, 0.8333, 0.3534], ["N", 1.0, 0.3333, 0.3534], ["H", 0.3333, 1.0, 0.3322], ["H", 0.1667, 0.1667, 0.3322], ["H", 0.3333, 0.5, 0.3322], ["H", 0.5, 0.8333, 0.3322], ["H", 0.6667, 0.6667, 0.3322], ["H", 0.6667, 0.1667, 0.3322], ["H", 0.8333, 0.5, 0.3322], ["H", 0.0, 0.8333, 0.3322], ["H", 1.0, 0.3333, 0.3322], ["Ga", 0.0028, 0.5005, 0.006], ["Ga", 0.1677, 0.8368, 0.0039], ["Ga", 0.0, 0.994, 0.0013], ["Ga", 0.169, 0.3352, 0.0004], ["Ga", 0.3273, 0.661, 0.9961], ["Ga", 0.3372, 0.1729, 0.0004], ["Ga", 0.5046, 0.4998, 0.0026], ["Ga", 0.6588, 0.8274, 0.0005], ["Ga", 0.5005, 0.9998, 0.0068], ["Ga", 0.6653, 0.3281, 0.0014], ["Ga", 0.8306, 0.6692, 0.0017], ["Ga", 0.8343, 0.1651, 0.9979], ["N", 0.1679, 0.6686, 0.0141], ["N", 0.3367, 0.0062, 0.0143], ["N", 0.1644, 0.1641, 0.0123], ["N", 0.3375, 0.5028, 0.0128], ["N", 0.4903, 0.8277, 0.0133], ["N", 0.503, 0.3343, 0.0158], ["N", 0.6639, 0.6672, 0.0154], ["N", 0.8317, 0.9955, 0.0118], ["N", 0.67, 0.1646, 0.014], ["N", 0.833, 0.4995, 0.0124], ["N", 0.9983, 0.8305, 0.0154], ["N", 0.9993, 0.3317, 0.0136], ["Ga", 0.1687, 0.6676, 0.0548], ["Ga", 0.3336, 0.0019, 0.0552], ["Ga", 0.1666, 0.1664, 0.0537], ["Ga", 0.3343, 0.5012, 0.0535], ["Ga", 0.4983, 0.8305, 0.0543], ["Ga", 0.5001, 0.3336, 0.0551], ["Ga", 0.6659, 0.6667, 0.055], ["Ga", 0.8329, 0.9993, 0.0533], ["Ga", 0.6687, 0.1677, 0.0548], ["Ga", 0.8323, 0.5002, 0.0545], ["Ga", 0.9991, 0.833, 0.0552], ["Ga", 0.9998, 0.3316, 0.0545], ["N", 0.0, 0.5, 0.0672], ["N", 0.1667, 0.8333, 0.0672], ["N", 0.0, 0.0, 0.0672], ["N", 0.1667, 0.3333, 0.0672], ["N", 0.3333, 0.6667, 0.0672], ["N", 0.3333, 0.1667, 0.0672], ["N", 0.5, 0.5, 0.0672], ["N", 0.6667, 0.8333, 0.0672], ["N", 0.5, 0.0, 0.0672], ["N", 0.6667, 0.3333, 0.0672], ["N", 0.8333, 0.6667, 0.0672], ["N", 0.8333, 0.1667, 0.0672], ["Ga", 0.0, 0.5, 0.1078], ["Ga", 0.1667, 0.8333, 0.1078], ["Ga", 0.0, 0.0, 0.1078], ["Ga", 0.1667, 0.3333, 0.1078], ["Ga", 0.3333, 0.6667, 0.1078], ["Ga", 0.3333, 0.1667, 0.1078], ["Ga", 0.5, 0.5, 0.1078], ["Ga", 0.6667, 0.8333, 0.1078], ["Ga", 0.5, 0.0, 0.1078], ["Ga", 0.6667, 0.3333, 0.1078], ["Ga", 0.8333, 0.6667, 0.1078], ["Ga", 0.8333, 0.1667, 0.1078], ["N", 0.1667, 0.6667, 0.1211], ["N", 0.3333, 1.0, 0.1211], ["N", 0.1667, 0.1667, 0.1211], ["N", 0.3333, 0.5, 0.1211], ["N", 0.5, 0.8333, 0.1211], ["N", 0.5, 0.3333, 0.1211], ["N", 0.6667, 0.6667, 0.1211], ["N", 0.8333, 1.0, 0.1211], ["N", 0.6667, 0.1667, 0.1211], ["N", 0.8333, 0.5, 0.1211], ["N", 0.0, 0.8333, 0.1211], ["N", 1.0, 0.3333, 0.1211], ["Ga", 0.1667, 0.6667, 0.1617], ["Ga", 0.3333, 1.0, 0.1617], ["Ga", 0.1667, 0.1667, 0.1617], ["Ga", 0.3333, 0.5, 0.1617], ["Ga", 0.5, 0.8333, 0.1617], ["Ga", 0.5, 0.3333, 0.1617], ["Ga", 0.6667, 0.6667, 0.1617], ["Ga", 0.8333, 1.0, 0.1617], ["Ga", 0.6667, 0.1667, 0.1617], ["Ga", 0.8333, 0.5, 0.1617], ["Ga", 0.0, 0.8333, 0.1617], ["Ga", 1.0, 0.3333, 0.1617], ["N", 0.0, 0.5, 0.175], ["N", 0.1667, 0.8333, 0.175], ["N", 0.0, 0.0, 0.175], ["N", 0.1667, 0.3333, 0.175], ["N", 0.3333, 0.6667, 0.175], ["N", 0.3333, 0.1667, 0.175], ["N", 0.5, 0.5, 0.175], ["N", 0.6667, 0.8333, 0.175], ["N", 0.5, 0.0, 0.175], ["N", 0.6667, 0.3333, 0.175], ["N", 0.8333, 0.6667, 0.175], ["N", 0.8333, 0.1667, 0.175], ["Ga", 0.0, 0.5, 0.2156], ["Ga", 0.1667, 0.8333, 0.2156], ["Ga", 0.0, 0.0, 0.2156], ["Ga", 0.1667, 0.3333, 0.2156], ["Ga", 0.3333, 0.6667, 0.2156], ["Ga", 0.3333, 0.1667, 0.2156], ["Ga", 0.5, 0.5, 0.2156], ["Ga", 0.6667, 0.8333, 0.2156], ["Ga", 0.5, 0.0, 0.2156], ["Ga", 0.6667, 0.3333, 0.2156], ["Ga", 0.8333, 0.6667, 0.2156], ["Ga", 0.8333, 0.1667, 0.2156], ["N", 0.1667, 0.6667, 0.2289], ["N", 0.3333, 1.0, 0.2289], ["N", 0.1667, 0.1667, 0.2289], ["N", 0.3333, 0.5, 0.2289], ["N", 0.5, 0.8333, 0.2289], ["N", 0.5, 0.3333, 0.2289], ["N", 0.6667, 0.6667, 0.2289], ["N", 0.8333, 1.0, 0.2289], ["N", 0.6667, 0.1667, 0.2289], ["N", 0.8333, 0.5, 0.2289], ["N", 0.0, 0.8333, 0.2289], ["N", 1.0, 0.3333, 0.2289], ["H", 0.3333, 1.0, 0.25], ["H", 0.1667, 0.1667, 0.25], ["H", 0.3333, 0.5, 0.25], ["H", 0.5, 0.8333, 0.25], ["H", 0.6667, 0.6667, 0.25], ["H", 0.6667, 0.1667, 0.25], ["H", 0.8333, 0.5, 0.25], ["H", 0.0, 0.8333, 0.25], ["H", 1.0, 0.3333, 0.25], ["O", 0.0235, 0.9104, 0.7], ["O", 0.6049, 0.8985, 0.9203], ["O", 0.9746, 0.0654, 0.8461], ["N", 0.9983, 0.4758, 0.6208], ["B", 0.0643, 0.2539, 0.7253], ["B", 0.495, 0.9221, 0.9206], ["B", 0.6759, 0.5602, 0.6303], ["O", 0.1814, 0.1634, 0.8208], ["O", 0.3186, 0.6491, 0.6921], ["B", 0.223, 0.4759, 0.9484], ["O", 0.3053, 0.1663, 0.6217], ["B", 0.4938, 0.2946, 0.8809], ["O", 0.4926, 0.1706, 0.7495], ["B", 0.0349, 0.0125, 0.8636], ["O", 0.8432, 0.3815, 0.8572], ["B", 0.2093, 0.8361, 0.7408], ["O", 0.9591, 0.4833, 0.7444], ["N", 0.7981, 0.1987, 0.8237], ["O", 0.7669, 0.7628, 0.7406], ["B", 0.6889, 0.5766, 0.9494], ["O", 0.4442, 0.2138, 0.6624], ["O", 0.1432, 0.6808, 0.8096], ["B", 0.1345, 0.8877, 0.6942], ["B", 0.5916, 0.256, 0.7692], ["O", 0.0848, 0.7718, 0.881], ["O", 0.8728, 0.3532, 0.7035], ["O", 0.2398, 0.37, 0.8767], ["B", 0.3468, 0.6038, 0.836], ["N", 0.9948, 0.1844, 0.8017], ["O", 0.1619, 0.814, 0.6205], ["O", 0.3751, 0.2392, 0.9644], ["O", 0.8282, 0.6986, 0.6819], ["O", 0.1688, 0.3832, 0.6212], ["B", 0.1096, 0.4524, 0.6314], ["N", 0.6474, 0.3545, 0.8852], ["B", 0.6556, 0.8666, 0.6433], ["O", 0.0578, 0.8345, 0.9249], ["O", 0.6734, 0.9884, 0.653], ["N", 0.8284, 0.1666, 0.9605], ["B", 0.8098, 0.0049, 0.7073], ["O", 0.5844, 0.2713, 0.7032], ["B", 0.7432, 0.6446, 0.7532], ["B", 0.8309, 0.6033, 0.6644], ["B", 0.8789, 0.3427, 0.8324], ["O", 0.3743, 0.2755, 0.7045], ["O", 0.3797, 0.8434, 0.9366], ["B", 0.3807, 0.8119, 0.6286], ["O", 0.5601, 0.4803, 0.964], ["B", 0.6622, 0.1122, 0.8355], ["B", 0.2366, 0.093, 0.8337], ["B", 0.3668, 0.4286, 0.8638], ["B", 0.048, 0.1383, 0.823], ["O", 0.3681, 0.8856, 0.8068], ["O", 0.3012, 0.789, 0.6559], ["O", 0.8753, 0.142, 0.6983], ["B", 0.8346, 0.4805, 0.7493], ["B", 0.7101, 0.3016, 0.8662], ["B", 0.8928, 0.8369, 0.6903], ["O", 0.085, 0.387, 0.7224], ["B", 0.8556, 0.149, 0.9357], ["B", 0.6902, 0.4632, 0.903], ["O", 0.3193, 0.9298, 0.8762], ["N", 0.5684, 0.7426, 0.7115], ["O", 0.8119, 0.1536, 0.618], ["O", 0.8827, 0.1244, 0.9105], ["O", 0.6172, 0.2988, 0.9644], ["B", 0.7591, 0.1242, 0.6431], ["O", 0.98, 0.4428, 0.8168], ["B", 0.5299, 0.6167, 0.7705], ["B", 0.243, 0.792, 0.7935], ["B", 0.8319, 0.0758, 0.7543], ["N", 0.8027, 0.6873, 0.6204], ["O", 0.5671, 0.2433, 0.7971], ["O", 0.7902, 0.2284, 0.6622], ["O", 0.4601, 0.3862, 0.8706], ["N", 0.1492, 0.9892, 0.8546], ["B", 0.8435, 0.2392, 0.6877], ["B", 0.8308, 0.8267, 0.6206], ["O", 0.7042, 0.5039, 0.6533], ["O", 0.1821, 0.875, 0.967], ["O", 0.1238, 0.2205, 0.914], ["N", 0.2037, 0.8577, 0.7141], ["B", 0.0658, 0.2237, 0.7749], ["O", 0.7911, 0.874, 0.9359], ["B", 0.246, 0.6497, 0.6681], ["B", 0.4427, 0.2321, 0.8058], ["B", 0.1129, 0.5546, 0.8187], ["O", 0.5478, 0.4942, 0.6189], ["B", 0.2631, 0.7134, 0.9387], ["O", 0.77, 0.079, 0.7792], ["O", 0.8431, 0.6063, 0.7523], ["B", 0.4546, 0.867, 0.8234], ["O", 0.6216, 0.1698, 0.8567], ["B", 0.2445, 0.2325, 0.6929], ["O", 0.1523, 0.6819, 0.9209], ["B", 0.1842, 0.8966, 0.8694], ["N", 0.2552, 0.6128, 0.9593], ["O", 0.166, 0.904, 0.6657], ["O", 0.9522, 0.9456, 0.619], ["N", 0.704, 0.3489, 0.751], ["N", 0.2183, 0.8153, 0.767], ["B", 0.5129, 0.3281, 0.9617], ["O", 0.3659, 0.6929, 0.6186], ["O", 0.399, 0.5257, 0.7808], ["O", 0.9971, 0.9313, 0.9616], ["N", 0.749, 0.9699, 0.7344], ["O", 0.2072, 0.304, 0.7729], ["B", 0.4394, 0.6958, 0.7023], ["O", 0.6215, 0.5664, 0.768], ["B", 0.3246, 0.1953, 0.6488], ["O", 0.2076, 0.5246, 0.8309], ["O", 0.5832, 0.9761, 0.83], ["O", 0.1768, 0.3595, 0.9636], ["B", 0.6566, 0.7899, 0.6867], ["O", 0.5661, 0.7495, 0.7628], ["B", 0.9737, 0.4088, 0.7236], ["O", 0.2237, 0.2022, 0.6653], ["O", 0.9515, 0.5982, 0.6621], ["O", 0.4133, 0.5349, 0.8459], ["B", 0.0008, 0.1147, 0.9042], ["O", 0.453, 0.9444, 0.6202], ["O", 0.5918, 0.7957, 0.9648], ["B", 0.1013, 0.7591, 0.9089], ["O", 0.4022, 0.1632, 0.8886], ["O", 0.5941, 0.7521, 0.661], ["B", 0.0111, 0.5394, 0.6469], ["N", 0.981, 0.1769, 0.7506], ["O", 0.3721, 0.1356, 0.8268], ["B", 0.3376, 0.3822, 0.7833], ["O", 0.4092, 0.3257, 0.7957], ["O", 0.5097, 0.0376, 0.907], ["O", 0.2468, 0.4688, 0.9202], ["B", 0.6573, 0.8514, 0.9405], ["N", 0.7987, 0.693, 0.9642], ["N", 0.8006, 0.8939, 0.6898], ["B", 0.8505, 0.1513, 0.8011], ["B", 0.6653, 0.8094, 0.7402], ["B", 0.0876, 0.8808, 0.9512], ["O", 0.4276, 0.7433, 0.8351], ["B", 0.4675, 0.2536, 0.6893], ["B", 0.4175, 0.0466, 0.8896], ["N", 0.7033, 0.5469, 0.9223], ["O", 0.7037, 0.8452, 0.6184], ["B", 0.5941, 0.2644, 0.7308], ["N", 0.13, 0.5283, 0.6591], ["B", 0.2042, 0.3534, 0.9041], ["B", 0.857, 0.8271, 0.9523], ["O", 0.9937, 0.0029, 0.8908], ["O", 0.1425, 0.2133, 0.7111], ["B", 0.2, 0.8418, 0.6466]]}, "structure_after_r2scan": {"lattice_angstrom": [[9.567, 5.524, 0.0], [-9.567, 5.524, 0.0], [0.0, 0.0, 48.191]], "sites_fractional": [["Ga", 0.9986, 0.4979, 0.5846], ["Ga", 0.1678, 0.833, 0.5818], ["Ga", 0.0009, 0.0002, 0.5821], ["Ga", 0.1684, 0.3414, 0.5849], ["Ga", 0.3399, 0.6697, 0.5819], ["Ga", 0.3306, 0.1671, 0.5839], ["Ga", 0.5083, 0.5045, 0.5825], ["Ga", 0.6697, 0.8379, 0.5795], ["Ga", 0.4979, 0.9988, 0.5822], ["Ga", 0.6643, 0.3344, 0.5763], ["Ga", 0.8362, 0.6703, 0.5817], ["Ga", 0.8327, 0.1662, 0.5817], ["N", 0.1682, 0.6646, 0.5694], ["N", 0.3328, 0.0028, 0.5691], ["N", 0.1653, 0.1718, 0.5705], ["N", 0.3394, 0.5021, 0.5698], ["N", 0.5042, 0.8377, 0.5677], ["N", 0.4963, 0.3313, 0.5684], ["N", 0.669, 0.6705, 0.5673], ["N", 0.8364, 0.003, 0.5676], ["N", 0.6637, 0.167, 0.5688], ["N", 0.834, 0.5012, 0.5694], ["N", 0.0036, 0.8339, 0.5681], ["N", 0.9991, 0.3331, 0.5694], ["Ga", 0.1668, 0.6663, 0.529], ["Ga", 0.3329, 0.0005, 0.5288], ["Ga", 0.166, 0.1678, 0.5295], ["Ga", 0.3339, 0.4999, 0.5291], ["Ga", 0.5004, 0.8336, 0.5279], ["Ga", 0.4976, 0.3326, 0.5279], ["Ga", 0.6666, 0.6669, 0.5279], ["Ga", 0.8342, 0.0004, 0.5279], ["Ga", 0.6661, 0.1651, 0.5279], ["Ga", 0.8355, 0.5019, 0.5282], ["Ga", 0.0008, 0.8337, 0.5283], ["Ga", 0.0006, 0.3334, 0.5291], ["N", 0.0, 0.5, 0.515], ["N", 0.1667, 0.8333, 0.515], ["N", 0.0, 0.0, 0.515], ["N", 0.1667, 0.3333, 0.515], ["N", 0.3333, 0.6667, 0.515], ["N", 0.3333, 0.1667, 0.515], ["N", 0.5, 0.5, 0.515], ["N", 0.6667, 0.8333, 0.515], ["N", 0.5, 0.0, 0.515], ["N", 0.6667, 0.3333, 0.515], ["N", 0.8333, 0.6667, 0.515], ["N", 0.8333, 0.1667, 0.515], ["Ga", 0.0, 0.5, 0.4744], ["Ga", 0.1667, 0.8333, 0.4744], ["Ga", 0.0, 0.0, 0.4744], ["Ga", 0.1667, 0.3333, 0.4744], ["Ga", 0.3333, 0.6667, 0.4744], ["Ga", 0.3333, 0.1667, 0.4744], ["Ga", 0.5, 0.5, 0.4744], ["Ga", 0.6667, 0.8333, 0.4744], ["Ga", 0.5, 0.0, 0.4744], ["Ga", 0.6667, 0.3333, 0.4744], ["Ga", 0.8333, 0.6667, 0.4744], ["Ga", 0.8333, 0.1667, 0.4744], ["N", 0.1667, 0.6667, 0.4612], ["N", 0.3333, 1.0, 0.4612], ["N", 0.1667, 0.1667, 0.4612], ["N", 0.3333, 0.5, 0.4612], ["N", 0.5, 0.8333, 0.4612], ["N", 0.5, 0.3333, 0.4612], ["N", 0.6667, 0.6667, 0.4612], ["N", 0.8333, 1.0, 0.4612], ["N", 0.6667, 0.1667, 0.4612], ["N", 0.8333, 0.5, 0.4612], ["N", 0.0, 0.8333, 0.4612], ["N", 1.0, 0.3333, 0.4612], ["Ga", 0.1667, 0.6667, 0.4205], ["Ga", 0.3333, 1.0, 0.4205], ["Ga", 0.1667, 0.1667, 0.4205], ["Ga", 0.3333, 0.5, 0.4205], ["Ga", 0.5, 0.8333, 0.4205], ["Ga", 0.5, 0.3333, 0.4205], ["Ga", 0.6667, 0.6667, 0.4205], ["Ga", 0.8333, 1.0, 0.4205], ["Ga", 0.6667, 0.1667, 0.4205], ["Ga", 0.8333, 0.5, 0.4205], ["Ga", 0.0, 0.8333, 0.4205], ["Ga", 1.0, 0.3333, 0.4205], ["N", 0.0, 0.5, 0.4073], ["N", 0.1667, 0.8333, 0.4073], ["N", 0.0, 0.0, 0.4073], ["N", 0.1667, 0.3333, 0.4073], ["N", 0.3333, 0.6667, 0.4073], ["N", 0.3333, 0.1667, 0.4073], ["N", 0.5, 0.5, 0.4073], ["N", 0.6667, 0.8333, 0.4073], ["N", 0.5, 0.0, 0.4073], ["N", 0.6667, 0.3333, 0.4073], ["N", 0.8333, 0.6667, 0.4073], ["N", 0.8333, 0.1667, 0.4073], ["Ga", 0.0, 0.5, 0.3666], ["Ga", 0.1667, 0.8333, 0.3666], ["Ga", 0.0, 0.0, 0.3666], ["Ga", 0.1667, 0.3333, 0.3666], ["Ga", 0.3333, 0.6667, 0.3666], ["Ga", 0.3333, 0.1667, 0.3666], ["Ga", 0.5, 0.5, 0.3666], ["Ga", 0.6667, 0.8333, 0.3666], ["Ga", 0.5, 0.0, 0.3666], ["Ga", 0.6667, 0.3333, 0.3666], ["Ga", 0.8333, 0.6667, 0.3666], ["Ga", 0.8333, 0.1667, 0.3666], ["N", 0.1667, 0.6667, 0.3534], ["N", 0.3333, 1.0, 0.3534], ["N", 0.1667, 0.1667, 0.3534], ["N", 0.3333, 0.5, 0.3534], ["N", 0.5, 0.8333, 0.3534], ["N", 0.5, 0.3333, 0.3534], ["N", 0.6667, 0.6667, 0.3534], ["N", 0.8333, 1.0, 0.3534], ["N", 0.6667, 0.1667, 0.3534], ["N", 0.8333, 0.5, 0.3534], ["N", 0.0, 0.8333, 0.3534], ["N", 1.0, 0.3333, 0.3534], ["H", 0.3333, 1.0, 0.3322], ["H", 0.1667, 0.1667, 0.3322], ["H", 0.3333, 0.5, 0.3322], ["H", 0.5, 0.8333, 0.3322], ["H", 0.6667, 0.6667, 0.3322], ["H", 0.6667, 0.1667, 0.3322], ["H", 0.8333, 0.5, 0.3322], ["H", 0.0, 0.8333, 0.3322], ["H", 1.0, 0.3333, 0.3322], ["Ga", 0.0032, 0.5012, 0.0045], ["Ga", 0.1677, 0.8363, 0.0033], ["Ga", 0.9991, 0.9936, 0.0008], ["Ga", 0.1687, 0.3368, 0.9987], ["Ga", 0.3273, 0.6631, 0.9957], ["Ga", 0.3369, 0.1731, 0.9997], ["Ga", 0.5054, 0.5011, 0.0014], ["Ga", 0.66, 0.8287, 0.9999], ["Ga", 0.5006, 0.0002, 0.0046], ["Ga", 0.665, 0.3277, 0.0006], ["Ga", 0.8307, 0.668, 0.0003], ["Ga", 0.834, 0.1642, 0.998], ["N", 0.1678, 0.6689, 0.0142], ["N", 0.337, 0.0066, 0.0138], ["N", 0.1643, 0.1655, 0.0115], ["N", 0.3374, 0.5031, 0.0121], ["N", 0.4917, 0.829, 0.0128], ["N", 0.5025, 0.335, 0.0153], ["N", 0.6654, 0.6674, 0.0146], ["N", 0.8322, 0.9952, 0.0123], ["N", 0.6692, 0.1648, 0.0138], ["N", 0.8327, 0.499, 0.0121], ["N", 0.9979, 0.8299, 0.015], ["N", 0.9997, 0.3321, 0.0133], ["Ga", 0.1682, 0.6674, 0.0546], ["Ga", 0.334, 0.002, 0.0547], ["Ga", 0.1664, 0.1668, 0.0532], ["Ga", 0.3343, 0.5011, 0.053], ["Ga", 0.4983, 0.8311, 0.0538], ["Ga", 0.5002, 0.3339, 0.0547], ["Ga", 0.6661, 0.6666, 0.0544], ["Ga", 0.833, 0.9991, 0.0533], ["Ga", 0.6681, 0.1673, 0.0544], ["Ga", 0.8324, 0.5002, 0.054], ["Ga", 0.9989, 0.8327, 0.0548], ["Ga", 0.9999, 0.3319, 0.054], ["N", 0.0, 0.5, 0.0672], ["N", 0.1667, 0.8333, 0.0672], ["N", 0.0, 0.0, 0.0672], ["N", 0.1667, 0.3333, 0.0672], ["N", 0.3333, 0.6667, 0.0672], ["N", 0.3333, 0.1667, 0.0672], ["N", 0.5, 0.5, 0.0672], ["N", 0.6667, 0.8333, 0.0672], ["N", 0.5, 0.0, 0.0672], ["N", 0.6667, 0.3333, 0.0672], ["N", 0.8333, 0.6667, 0.0672], ["N", 0.8333, 0.1667, 0.0672], ["Ga", 0.0, 0.5, 0.1078], ["Ga", 0.1667, 0.8333, 0.1078], ["Ga", 0.0, 0.0, 0.1078], ["Ga", 0.1667, 0.3333, 0.1078], ["Ga", 0.3333, 0.6667, 0.1078], ["Ga", 0.3333, 0.1667, 0.1078], ["Ga", 0.5, 0.5, 0.1078], ["Ga", 0.6667, 0.8333, 0.1078], ["Ga", 0.5, 0.0, 0.1078], ["Ga", 0.6667, 0.3333, 0.1078], ["Ga", 0.8333, 0.6667, 0.1078], ["Ga", 0.8333, 0.1667, 0.1078], ["N", 0.1667, 0.6667, 0.1211], ["N", 0.3333, 1.0, 0.1211], ["N", 0.1667, 0.1667, 0.1211], ["N", 0.3333, 0.5, 0.1211], ["N", 0.5, 0.8333, 0.1211], ["N", 0.5, 0.3333, 0.1211], ["N", 0.6667, 0.6667, 0.1211], ["N", 0.8333, 1.0, 0.1211], ["N", 0.6667, 0.1667, 0.1211], ["N", 0.8333, 0.5, 0.1211], ["N", 0.0, 0.8333, 0.1211], ["N", 1.0, 0.3333, 0.1211], ["Ga", 0.1667, 0.6667, 0.1617], ["Ga", 0.3333, 1.0, 0.1617], ["Ga", 0.1667, 0.1667, 0.1617], ["Ga", 0.3333, 0.5, 0.1617], ["Ga", 0.5, 0.8333, 0.1617], ["Ga", 0.5, 0.3333, 0.1617], ["Ga", 0.6667, 0.6667, 0.1617], ["Ga", 0.8333, 1.0, 0.1617], ["Ga", 0.6667, 0.1667, 0.1617], ["Ga", 0.8333, 0.5, 0.1617], ["Ga", 0.0, 0.8333, 0.1617], ["Ga", 1.0, 0.3333, 0.1617], ["N", 0.0, 0.5, 0.175], ["N", 0.1667, 0.8333, 0.175], ["N", 0.0, 0.0, 0.175], ["N", 0.1667, 0.3333, 0.175], ["N", 0.3333, 0.6667, 0.175], ["N", 0.3333, 0.1667, 0.175], ["N", 0.5, 0.5, 0.175], ["N", 0.6667, 0.8333, 0.175], ["N", 0.5, 0.0, 0.175], ["N", 0.6667, 0.3333, 0.175], ["N", 0.8333, 0.6667, 0.175], ["N", 0.8333, 0.1667, 0.175], ["Ga", 0.0, 0.5, 0.2156], ["Ga", 0.1667, 0.8333, 0.2156], ["Ga", 0.0, 0.0, 0.2156], ["Ga", 0.1667, 0.3333, 0.2156], ["Ga", 0.3333, 0.6667, 0.2156], ["Ga", 0.3333, 0.1667, 0.2156], ["Ga", 0.5, 0.5, 0.2156], ["Ga", 0.6667, 0.8333, 0.2156], ["Ga", 0.5, 0.0, 0.2156], ["Ga", 0.6667, 0.3333, 0.2156], ["Ga", 0.8333, 0.6667, 0.2156], ["Ga", 0.8333, 0.1667, 0.2156], ["N", 0.1667, 0.6667, 0.2289], ["N", 0.3333, 1.0, 0.2289], ["N", 0.1667, 0.1667, 0.2289], ["N", 0.3333, 0.5, 0.2289], ["N", 0.5, 0.8333, 0.2289], ["N", 0.5, 0.3333, 0.2289], ["N", 0.6667, 0.6667, 0.2289], ["N", 0.8333, 1.0, 0.2289], ["N", 0.6667, 0.1667, 0.2289], ["N", 0.8333, 0.5, 0.2289], ["N", 0.0, 0.8333, 0.2289], ["N", 1.0, 0.3333, 0.2289], ["H", 0.3333, 1.0, 0.25], ["H", 0.1667, 0.1667, 0.25], ["H", 0.3333, 0.5, 0.25], ["H", 0.5, 0.8333, 0.25], ["H", 0.6667, 0.6667, 0.25], ["H", 0.6667, 0.1667, 0.25], ["H", 0.8333, 0.5, 0.25], ["H", 0.0, 0.8333, 0.25], ["H", 1.0, 0.3333, 0.25], ["O", 0.0287, 0.8583, 0.7062], ["O", 0.6115, 0.8947, 0.9194], ["O", 0.0048, 0.0995, 0.8458], ["N", 0.0007, 0.4756, 0.6225], ["B", 0.0869, 0.2582, 0.7244], ["B", 0.5083, 0.9279, 0.9217], ["B", 0.6832, 0.5562, 0.6306], ["O", 0.2168, 0.2134, 0.822], ["O", 0.3572, 0.6666, 0.6883], ["B", 0.1993, 0.4852, 0.9476], ["O", 0.303, 0.1667, 0.6205], ["B", 0.4865, 0.3016, 0.8786], ["O", 0.5157, 0.1709, 0.7441], ["B", 0.0633, 0.0417, 0.8625], ["O", 0.8456, 0.4137, 0.8512], ["B", 0.2361, 0.7806, 0.7304], ["O", 0.979, 0.4874, 0.7389], ["N", 0.8168, 0.2214, 0.8215], ["O", 0.7925, 0.7623, 0.7412], ["B", 0.6864, 0.5743, 0.9474], ["O", 0.4547, 0.2153, 0.6593], ["O", 0.173, 0.685, 0.799], ["B", 0.1278, 0.8404, 0.6927], ["B", 0.6104, 0.2577, 0.7643], ["O", 0.1132, 0.8094, 0.8795], ["O", 0.8868, 0.341, 0.7001], ["O", 0.2872, 0.4785, 0.8773], ["B", 0.3887, 0.6164, 0.8283], ["N", 0.0181, 0.2089, 0.8009], ["O", 0.1692, 0.8203, 0.6193], ["O", 0.3742, 0.2385, 0.9636], ["O", 0.8134, 0.6652, 0.6887], ["O", 0.1854, 0.4036, 0.6213], ["B", 0.1243, 0.4698, 0.6327], ["N", 0.642, 0.3881, 0.8765], ["B", 0.6563, 0.8422, 0.6447], ["O", 0.0632, 0.8459, 0.924], ["O", 0.6604, 0.9587, 0.6543], ["N", 0.8165, 0.1504, 0.961], ["B", 0.8373, 0.9992, 0.7073], ["O", 0.607, 0.2803, 0.6985], ["B", 0.7734, 0.6507, 0.756], ["B", 0.8221, 0.5836, 0.6686], ["B", 0.8966, 0.367, 0.8296], ["O", 0.3959, 0.2817, 0.7021], ["O", 0.404, 0.8625, 0.9414], ["B", 0.3949, 0.8296, 0.6291], ["O", 0.5578, 0.4802, 0.9627], ["B", 0.6791, 0.1336, 0.8329], ["B", 0.2645, 0.1299, 0.8324], ["B", 0.3789, 0.4557, 0.8621], ["B", 0.079, 0.1774, 0.8231], ["O", 0.4039, 0.8843, 0.7984], ["O", 0.3149, 0.8115, 0.655], ["O", 0.8928, 0.1302, 0.6956], ["B", 0.857, 0.4835, 0.7468], ["B", 0.7126, 0.3315, 0.8599], ["B", 0.8962, 0.8059, 0.6967], ["O", 0.1047, 0.3872, 0.7177], ["B", 0.8717, 0.1511, 0.9376], ["B", 0.6826, 0.4827, 0.8975], ["O", 0.3488, 0.9543, 0.8699], ["N", 0.5917, 0.7434, 0.7129], ["O", 0.7717, 0.1124, 0.6164], ["O", 0.9151, 0.1439, 0.913], ["O", 0.6174, 0.3012, 0.9636], ["B", 0.7415, 0.094, 0.6432], ["O", 0.0116, 0.4634, 0.8164], ["B", 0.5648, 0.6311, 0.7732], ["B", 0.2886, 0.7842, 0.784], ["B", 0.8557, 0.0838, 0.754], ["N", 0.8107, 0.6818, 0.6204], ["O", 0.5823, 0.2449, 0.7921], ["O", 0.7864, 0.2027, 0.6613], ["O", 0.4051, 0.3538, 0.8714], ["N", 0.1769, 0.0214, 0.8525], ["B", 0.8535, 0.222, 0.6858], ["B", 0.8361, 0.8197, 0.6211], ["O", 0.702, 0.4977, 0.6541], ["O", 0.1822, 0.8724, 0.9663], ["O", 0.1506, 0.2619, 0.8986], ["N", 0.2022, 0.7789, 0.7037], ["B", 0.086, 0.2457, 0.7739], ["O", 0.7959, 0.8677, 0.934], ["B", 0.2583, 0.6762, 0.6714], ["B", 0.4619, 0.2416, 0.8006], ["B", 0.1463, 0.5688, 0.8129], ["O", 0.5583, 0.4878, 0.6176], ["B", 0.2781, 0.7381, 0.9397], ["O", 0.7928, 0.0897, 0.7786], ["O", 0.8701, 0.6078, 0.7542], ["B", 0.4915, 0.8779, 0.8171], ["O", 0.6337, 0.1936, 0.853], ["B", 0.2619, 0.2335, 0.6925], ["O", 0.1885, 0.7237, 0.9184], ["B", 0.2139, 0.9286, 0.8663], ["N", 0.2502, 0.625, 0.9592], ["O", 0.1483, 0.8875, 0.6651], ["O", 0.9531, 0.9418, 0.6181], ["N", 0.7251, 0.3528, 0.7467], ["N", 0.2824, 0.7862, 0.7553], ["B", 0.512, 0.3291, 0.9609], ["O", 0.3858, 0.7119, 0.619], ["O", 0.4287, 0.5406, 0.7808], ["O", 0.9968, 0.9293, 0.9616], ["N", 0.7796, 0.9729, 0.7346], ["O", 0.2259, 0.3328, 0.771], ["B", 0.466, 0.7053, 0.7027], ["O", 0.6569, 0.581, 0.7726], ["B", 0.3313, 0.1964, 0.6475], ["O", 0.2484, 0.5454, 0.8234], ["O", 0.6009, 0.9963, 0.8278], ["O", 0.1679, 0.3676, 0.9621], ["B", 0.6801, 0.7783, 0.6885], ["O", 0.6024, 0.7632, 0.7649], ["B", 0.9908, 0.4054, 0.7195], ["O", 0.2339, 0.203, 0.6649], ["O", 0.947, 0.5907, 0.6643], ["O", 0.4414, 0.5352, 0.8398], ["B", 0.0276, 0.1416, 0.9007], ["O", 0.4604, 0.96, 0.6193], ["O", 0.601, 0.7931, 0.9641], ["B", 0.1248, 0.7896, 0.9071], ["O", 0.4284, 0.1745, 0.8904], ["O", 0.6207, 0.7325, 0.6624], ["B", 0.0175, 0.546, 0.6486], ["N", 0.0015, 0.1914, 0.7496], ["O", 0.392, 0.1559, 0.8231], ["B", 0.3583, 0.3961, 0.7806], ["O", 0.4236, 0.3233, 0.787], ["O", 0.5189, 0.0321, 0.9054], ["O", 0.1872, 0.477, 0.9193], ["B", 0.665, 0.8493, 0.9396], ["N", 0.804, 0.6856, 0.962], ["N", 0.8263, 0.8831, 0.6909], ["B", 0.8718, 0.1688, 0.8002], ["B", 0.6958, 0.816, 0.7418], ["B", 0.0896, 0.8831, 0.9507], ["O", 0.4805, 0.7546, 0.8263], ["B", 0.4864, 0.2598, 0.6861], ["B", 0.4391, 0.0569, 0.8874], ["N", 0.6881, 0.5496, 0.9195], ["O", 0.7041, 0.8313, 0.6187], ["B", 0.6183, 0.2694, 0.7262], ["N", 0.1477, 0.5555, 0.6589], ["B", 0.2058, 0.4036, 0.8989], ["B", 0.8601, 0.8217, 0.951], ["O", 0.0159, 0.0231, 0.8896], ["O", 0.1623, 0.2094, 0.7116], ["B", 0.2045, 0.8459, 0.6456]]}, "definitions": "The barrier for holes is the channel's valence edge less the insulator's, and that for electrons is the insulator's conduction edge less the channel's. By our own rule, the glass's valence edge passes over one filled level for every 20 anions, which in oxides usually puts it 0.2 to 0.7 eV under the highest, and with nitrogen can put it further. Its conduction edge passes over up to as many empty levels that are spread over fewer than ten atoms.", "run_times": ["r²SCAN and HSE06 on the channel's crystal (4 atoms): 11 s on 16 vCPUs (Intel Xeon).", "melt, quench and vibrations of the glass with PET-MAD, 6 runs (137 atoms): 1,628 to 3,449 s each on 4 vCPUs (AMD EPYC, Intel Xeon).", "r²SCAN relaxation of the glass in the DFT code, 6 runs (137 atoms): 357 to 791 s each on 16 vCPUs (AMD EPYC, Intel Xeon).", "levels of the glass in the DFT code, once with HSE06 and twice with dielectric-dependent PBE0, 6 runs (137 atoms): 206 to 301 s each on 16 vCPUs (AMD EPYC).", "melt and quench of the insulator on the channel with PET-MAD, 10 runs (318 atoms): 726 to 1,515 s each on 16 vCPUs (AMD EPYC, Intel Xeon).", "r²SCAN relaxation of the stack in the DFT code, 10 runs (408 atoms): 439 to 1,673 s each on 16 vCPUs (AMD EPYC, Intel Xeon)."]}